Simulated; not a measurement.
{"series": "Permittivity and gap: anatase TiO₂ with n times 1 Be for Ti and 1 interstitial Be, in the lowest arrangement found, stress-free", "what_changes": "the share", "about": "These values are gathered from the members' own records, and the series may have further members that aren't given here. A pair of members is compared in the methods that have both. The methods disagree on it if two put it in opposite orders, each by more than any stated margin, and it's otherwise too close to tell if one is within that margin. Signs are counted likewise. A percentage is null where the mean size is within the margin. Agreement between methods doesn't show that they're right.", "quantities": [{"quantity": "1000 over the mean static permittivity", "methods_and_checks": [{"for": ["n = 0"], "about": "DFT in VASP at 0 K, in small ordered cells, from structures that the learned potential PET-MAD proposed. Each functional has its own relaxations. A ferroelectric cell's permittivity is that of one frozen domain. So a dopant or strain that makes it more polar can lower it here, and yet raise it at room temperature, by bringing the Curie point nearer. No such permittivity has a check against measurements. Of the checks against measurements that bear on such cells, r²SCAN+rVV10 passed 1 and missed 2, as the members' records say."}, {"for": ["n = 1 in 16 formula units, Ti₁₅Be₂O₃₂", "n = 1 in 8 formula units, Ti₇Be₂O₁₆"], "about": "DFT in VASP at 0 K, in small ordered cells, from structures that the learned potential PET-MAD proposed. Each functional has its own relaxations. A ferroelectric cell's permittivity is that of one frozen domain. So a dopant or strain that makes it more polar can lower it here, and yet raise it at room temperature, by bringing the Curie point nearer. No such permittivity has a check against measurements. Of the checks against measurements that bear on such cells, r²SCAN+rVV10 passed 1 and missed 3, as the members' records say. It missed the check of changes with doping and alloying. A doped cell is one arrangement in one shape of cell, either of which can decide the sign of a change."}], "members": [{"member": "n = 0", "r²SCAN+rVV10": 21.0, "PBEsol": 19.3, "LDA": 22.4}, {"member": "n = 1 in 16 formula units, Ti₁₅Be₂O₃₂", "note": "By formal charges, its ions' shifts give a polarisation in µC/cm² of 12.3 in r²SCAN+rVV10, 12.3 in PBEsol and 12.3 in the LDA. Its own record lists a doubt.", "r²SCAN+rVV10": 25.8, "PBEsol": 24.0, "LDA": 27.6}, {"member": "n = 1 in 8 formula units, Ti₇Be₂O₁₆", "note": "As the cell repeats, its added Be atoms form endless rows of sites under 4 Å apart. By formal charges, its ions' shifts give a polarisation in µC/cm² of 19 in r²SCAN+rVV10, 18.4 in PBEsol and 17.7 in the LDA. Its own record lists a doubt.", "r²SCAN+rVV10": 23.3, "PBEsol": 21.4, "LDA": 25.4}], "agreement": {"margin": 0.4, "all methods": {"on_each_member's_sign": {"agree": 3, "disagree": 0}, "on_each_pair's_order": {"agree": 3, "disagree": 0}}, "PBEsol against r²SCAN+rVV10": {"on_each_member's_sign": {"agree": 3, "disagree": 0}, "on_each_pair's_order": {"agree": 3, "disagree": 0}, "mean_difference": -1.8, "mean_absolute_difference_as_percent_of_the_mean_size": 7.7, "mean_absolute_difference_in_changes_between_members_as_percent_of_their_mean_size": 4.2}, "LDA against r²SCAN+rVV10": {"on_each_member's_sign": {"agree": 3, "disagree": 0}, "on_each_pair's_order": {"agree": 3, "disagree": 0}, "mean_difference": 1.77, "mean_absolute_difference_as_percent_of_the_mean_size": 7.6, "mean_absolute_difference_in_changes_between_members_as_percent_of_their_mean_size": 14.6}}}, {"quantity": "the permittivity between fields of ±1 MV/cm along the most polarisable axis", "methods_and_checks": [{"for": ["n = 0"], "about": "DFT in VASP at 0 K, in small ordered cells, from structures that the learned potential PET-MAD proposed. Each functional has its own relaxations. Of the checks against measurements that bear on such cells, r²SCAN+rVV10 passed none and missed 1, as the members' records say."}, {"for": ["n = 1 in 16 formula units, Ti₁₅Be₂O₃₂", "n = 1 in 8 formula units, Ti₇Be₂O₁₆"], "about": "DFT in VASP at 0 K, in small ordered cells, from structures that the learned potential PET-MAD proposed. Each functional has its own relaxations. Of the checks against measurements that bear on such cells, r²SCAN+rVV10 passed none and missed 1, as the members' records say. A doped cell is one arrangement in one shape of cell, either of which can decide the sign of a change."}], "members": [{"member": "n = 0", "r²SCAN+rVV10": 57.3, "PBEsol": 62.6, "LDA": 53.1}, {"member": "n = 1 in 16 formula units, Ti₁₅Be₂O₃₂", "note": "Its own record lists a doubt.", "r²SCAN+rVV10": 53.5, "PBEsol": 58.0, "LDA": 48.2}, {"member": "n = 1 in 8 formula units, Ti₇Be₂O₁₆", "note": "As the cell repeats, its added Be atoms form endless rows of sites under 4 Å apart. Its own record lists a doubt.", "r²SCAN+rVV10": 54.9, "PBEsol": 59.6, "LDA": 49.0}], "agreement": {"margin": 1.6, "all methods": {"on_each_member's_sign": {"agree": 3, "disagree": 0}, "on_each_pair's_order": {"agree": 2, "disagree": 0, "too_close_to_tell": 1}}, "PBEsol against r²SCAN+rVV10": {"on_each_member's_sign": {"agree": 3, "disagree": 0}, "on_each_pair's_order": {"agree": 2, "disagree": 0, "too_close_to_tell": 1}, "mean_difference": 4.83, "mean_absolute_difference_as_percent_of_the_mean_size": 8.8, "mean_absolute_difference_in_changes_between_members_as_percent_of_their_mean_size": 21.1}, "LDA against r²SCAN+rVV10": {"on_each_member's_sign": {"agree": 3, "disagree": 0}, "on_each_pair's_order": {"agree": 2, "disagree": 0, "too_close_to_tell": 1}, "mean_difference": -5.13, "mean_absolute_difference_as_percent_of_the_mean_size": 9.3, "mean_absolute_difference_in_changes_between_members_as_percent_of_their_mean_size": 44.7}}}, {"quantity": "the gap, in eV", "methods_and_checks": [{"for": ["n = 0"], "about": "DFT in VASP at 0 K, in small ordered cells, from structures that the learned potential PET-MAD proposed. Each functional has its own relaxations, but for the hybrids and any G₀W₀, which are on the r²SCAN+rVV10 structures. Of the checks against measurements that bear on such cells, HSE06 passed 1 and missed none, as the members' records say."}, {"for": ["n = 1 in 16 formula units, Ti₁₅Be₂O₃₂", "n = 1 in 8 formula units, Ti₇Be₂O₁₆"], "about": "DFT in VASP at 0 K, in small ordered cells, from structures that the learned potential PET-MAD proposed. Each functional has its own relaxations, but for the hybrids and any G₀W₀, which are on the r²SCAN+rVV10 structures. Of the checks against measurements that bear on such cells, HSE06 passed 1 and missed none, as the members' records say. A doped cell is one arrangement in one shape of cell, either of which can decide the sign of a change."}], "members": [{"member": "n = 0", "r²SCAN+rVV10": 2.55, "PBEsol": 2.14, "LDA": 2.11, "HSE06": 3.69, "dielectric-dependent hybrid": 3.5, "G₀W₀": 3.91}, {"member": "n = 1 in 16 formula units, Ti₁₅Be₂O₃₂", "note": "Its own record lists a doubt.", "r²SCAN+rVV10": 2.65, "PBEsol": 2.27, "LDA": 2.24, "HSE06": 3.81, "dielectric-dependent hybrid": 3.74}, {"member": "n = 1 in 8 formula units, Ti₇Be₂O₁₆", "note": "As the cell repeats, its added Be atoms form endless rows of sites under 4 Å apart. Its own record lists a doubt.", "r²SCAN+rVV10": 2.39, "PBEsol": 2.01, "LDA": 1.99, "HSE06": 3.5, "dielectric-dependent hybrid": 3.48}], "agreement": {"margin": 0.02, "all methods": {"on_each_member's_sign": {"agree": 3, "disagree": 0}, "on_each_pair's_order": {"agree": 2, "disagree": 0, "too_close_to_tell": 1}}, "PBEsol against r²SCAN+rVV10": {"on_each_member's_sign": {"agree": 3, "disagree": 0}, "on_each_pair's_order": {"agree": 3, "disagree": 0}, "mean_difference": -0.39, "mean_absolute_difference_as_percent_of_the_mean_size": 15.4, "mean_absolute_difference_in_changes_between_members_as_percent_of_their_mean_size": 11.5}, "LDA against r²SCAN+rVV10": {"on_each_member's_sign": {"agree": 3, "disagree": 0}, "on_each_pair's_order": {"agree": 3, "disagree": 0}, "mean_difference": -0.417, "mean_absolute_difference_as_percent_of_the_mean_size": 16.5, "mean_absolute_difference_in_changes_between_members_as_percent_of_their_mean_size": 15.4}, "HSE06 against r²SCAN+rVV10": {"on_each_member's_sign": {"agree": 3, "disagree": 0}, "on_each_pair's_order": {"agree": 3, "disagree": 0}, "mean_difference": 1.14, "mean_absolute_difference_as_percent_of_the_mean_size": 44.9, "mean_absolute_difference_in_changes_between_members_as_percent_of_their_mean_size": 19.2}, "dielectric-dependent hybrid against r²SCAN+rVV10": {"on_each_member's_sign": {"agree": 3, "disagree": 0}, "on_each_pair's_order": {"agree": 2, "disagree": 0, "too_close_to_tell": 1}, "mean_difference": 1.04, "mean_absolute_difference_as_percent_of_the_mean_size": 41.2, "mean_absolute_difference_in_changes_between_members_as_percent_of_their_mean_size": 53.8}}}]}